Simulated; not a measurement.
{"formula": "HfZr2Ir2In3", "space_group": "Amm2", "property": "Bader charges", "method": {"name": "r²SCAN, with Bader's analysis of the density", "program": "our DFT code", "known_error": "In our tests on over 100 crystals, our DFT code's and VASP's mean charges of an element differed by 0.01 e in the median, and by about 0.3 e at most, in perchlorates, where our DFT code's match a calculation with all the electrons."}, "notes": ["A Bader charge is not an oxidation state: in a salt it's usually smaller, and in an alloy it also counts how the atoms share the space.", "Our own script averages the atoms' charges, and gives any maximum of the density on a bond between two like atoms of a non-metal or metalloid to those atoms.", "Electrons between the atoms, as in an electride, count as an atom's unless the density has a maximum there.", "The values leave out spin–orbit coupling."], "structure": {"cell": {"a": 3.283, "b": 12.987, "c": 7.51}, "sites": [["Hf", "2a", 0, 0, 0], ["Zr", "4d", 0, 0.2109, 0.3654], ["Ir", "4e", 0.5, 0.1653, 0.0756], ["In", "2b", 0.5, 0, 0.3459], ["In", "4e", 0.5, 0.1156, 0.6929]], "relaxed_in": "r²SCAN", "starting_structure": "a calculated one from the Open Quantum Materials Database"}, "values": {"mean_charges_e": {"Hf": 1.64, "Zr": 1.59, "Ir": -1.93, "In": -0.32}, "mean_basin_volumes_Å3": {"Hf": 14.2, "Zr": 14.2, "Ir": 24.3, "In": 23.0}}, "ground_state": {"method": "r²SCAN", "program": "our DFT code", "energy_above_hull_meV_per_atom": 0, "magnetic_order": "none"}, "run_times": {"this_property": ["Our DFT code, r²SCAN single point with Bader charges (8 atoms, 576 k-points): 58 s on 4 vCPUs (AMD EPYC)."]}}